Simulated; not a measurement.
{"formula": "Na2Ni2NpTe4", "space_group": "C2/m", "property": "band gap", "method": {"name": "HSE06, without phonons or spin–orbit coupling", "program": "dft", "known_error": "In our tests HSE06 left no gap in two magnets that are measured to have one of about 1 eV or more."}, "notes": ["The calculation keeps the crystal's symmetry, so it could miss a gap that needs orbitals or charges to order, or atoms to pair.", "The remaining notes are on the crystal's structure and ground state.", "A partly filled 5f shell has several states in r²SCAN, and a calculation can end in one that is up to 0.1 eV per atom above the lowest, with another gap and another ranking of the magnetic orders. In our tests, r²SCAN's volumes for metals with moments on uranium, plutonium or americium ran from 6% too small to 15% too large.", "The ground state's moments on neptunium are the spins alone, without the orbital moments that spin–orbit coupling brings. The real moments on neptunium, and their order, may be quite different, and in many such metals they vanish.", "DFT can miss strong correlation in the 5f bands of neptunium, so the real states at the Fermi level may be quite different.", "r²SCAN+rVV10 can give a metal moments that are too large, or that the real one lacks, and can choose the wrong order."], "caution": "The crystal's structure or ground state is in some doubt; see the notes after the results.", "structure": {"cell": {"a": 15.481, "b": 4.117, "c": 8.061, "beta": 112.25}, "sites": [["Na", "4i", 0.1264, 0, 0.5506], ["Ni", "4i", 0.3029, 0, -0.0039], ["Np", "2a", 0, 0, 0], ["Te", "4i", 0.2121, 0, 0.2081], ["Te", "4i", 0.4703, 0, 0.251]], "relaxed_in": "r²SCAN+rVV10", "starting_structure": "a calculated one from the Alexandria database"}, "values": {"band_gap_eV": 0.0}, "ground_state": {"method": "r²SCAN+rVV10", "program": "dft", "energy_above_hull_meV_per_atom": 110, "band_gap_eV": 0.0, "band_gap_with_spin_orbit_eV": 0.0, "magnetic_order": "ferrimagnetic", "kind_of_order_is_decided_in_this_method": false}, "notes_on_the_results": {"notes": ["It isn't counted as a half-metal in HSE06: the minority spin has a gap of 1.47 eV, but the Fermi level lies at or beyond its lower edge.", "The remaining notes are on the crystal's structure and ground state.", "The magnetic order is undecided, since the lowest states are too close to rank with confidence."]}, "run_times": {"this_property": ["HSE06 single point with band energies, 2 runs (9 atoms, 80 k-points, bands at 10 k-points, spin-polarised): 34 to 51 min each on 16 vCPUs (Intel Xeon).", "PBEsol+U single point, 3 runs (9 atoms, 12 k-points, spin-polarised): 9 s to 3.4 min each on 4 vCPUs (Intel Xeon), summing to 3.9 min.", "PBEsol+U search for the lowest filling of the orbitals (9 atoms, 12 k-points, spin-polarised, light settings): 67 s on 4 vCPUs (Intel Xeon).", "Together these used 23 vCPU-hours."]}}